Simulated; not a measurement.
{"formula": "Mg14NbZn", "space_group": "P-6m2", "property": "electric field gradients and quadrupole couplings", "method": {"name": "r²SCAN", "program": "dft", "known_error": "In our tests on 74 crystals, none a known magnet or with a U, 83 quadrupole couplings lay typically 10% from the measured ones, but small ones can be far off, and in four salts with nearly degenerate d orbitals Fe's Mössbauer splittings were mostly 1.6 to 3 times too large."}, "notes": ["The gradients are for atoms at rest. Vzz is the tensor's principal value of largest size. A coupling is the size of eQVzz/h, for the isotope's tabulated quadrupole moment Q (Stone, IAEA, INDC(NDS)-0833, 2021). A site's number counts its element's sites in the structure's order.", "The remaining notes are on the crystal's structure and ground state.", "A non-collinear magnetic order, of which none was calculated, may be lower."], "caution": "Some of these results are doubtful; see the notes after them.", "structure": {"cell": {"a": 6.274, "c": 10.003}, "sites": [["Mg", "2g", 0, 0, 0.2456], ["Mg", "3j", 0.8307, 0.1693, 0], ["Mg", "3k", 0.8345, 0.1655, 0.5], ["Mg", "6n", 0.4938, 0.5062, 0.2508], ["Nb", "1c", "1/3", "2/3", 0], ["Zn", "1d", "1/3", "2/3", 0.5]], "relaxed_in": "r²SCAN", "starting_structure": "a calculated one from the Alexandria database"}, "values": {"sites": {"Mg1": {"Vzz_1e21_V_per_m2": -0.12, "asymmetry": 0.02, "isotope": "25Mg", "quadrupole_coupling_size_MHz": 0.595, "highest_NQR_line_MHz": 0.179}, "Mg2": {"Vzz_1e21_V_per_m2": -1.82, "asymmetry": 0.07, "isotope": "25Mg", "quadrupole_coupling_size_MHz": 8.75, "highest_NQR_line_MHz": 2.62}, "Mg3": {"Vzz_1e21_V_per_m2": -0.45, "asymmetry": 0.15, "isotope": "25Mg", "quadrupole_coupling_size_MHz": 2.19, "highest_NQR_line_MHz": 0.654}, "Mg4": {"Vzz_1e21_V_per_m2": -0.85, "asymmetry": 0.16, "isotope": "25Mg", "quadrupole_coupling_size_MHz": 4.11, "highest_NQR_line_MHz": 1.23}, "Nb": {"Vzz_1e21_V_per_m2": 0.52, "asymmetry": 0.27, "Vzz_axis": "at right angles to c (towards a neighbouring Mg)", "isotope": "93Nb", "quadrupole_coupling_size_MHz": 4.03, "highest_NQR_line_MHz": 0.668}, "Zn": {"Vzz_1e21_V_per_m2": null}}}, "ground_state": {"method": "r²SCAN", "program": "dft", "energy_above_hull_meV_per_atom": 89, "magnetic_order": "antiferromagnetic"}, "notes_on_the_results": {"notes": ["In 10²¹ V/m², Vzz comes out as −0.06 (asymmetry 0.27) at Zn. That isn't given as a value, since it changes much with the k-points.", "At Nb, a coarser mesh of k-points changes the gradient by 24%.", "By Löwdin's projections, Nb's d orbitals hold 5.30 electrons, and dxy + dx²−y² − (dxz + dyz)/2 − dz² is +0.03, with z along the axis of Vzz. These counts move charge from anions to cations, so they compare only between sites with like neighbours, and to about 0.03 electron. A positive imbalance makes Vzz more positive, but uneven p orbitals, which aren't counted, often outweigh it.", "At Mg1, Mg2, Mg3 and Mg4, a coarser mesh of k-points may change the gradient by up to a quarter, or by 0.04 × 10²¹ V/m² where it is small.", "The gradients are those of the magnetic state, whose order, uneven filling of the orbitals or slight distortion can give a site a gradient or an asymmetry that the structure's symmetry forbids. Where it makes a site's atoms differ, the largest is given. Vzz runs from −1.82 to −1.69 at Mg2 and from −0.45 to −0.39 at Mg3. An NQR line leaves out the hyperfine field of that order, which would split it.", "The remaining notes are on the crystal's structure and ground state.", "Only some starts reach its moments, and DFT often gives such a metal moments that the real one lacks, so this one's may not be real.", "In its magnetic order, a distortion shifts atoms by up to 0.01 Å, which is averaged out in the structure that is given."]}, "run_times": {"this_property": ["r²SCAN single point with electric field gradients, 2 runs (32 atoms, spin-polarised): 3.6 min (80 k-points) and 4.2 min (160 k-points) on 16 vCPUs (Intel Xeon).", "r²SCAN single point (32 atoms, 324 k-points, spin-polarised): 10 min on 16 vCPUs (Intel Xeon).", "Together these used 4.7 vCPU-hours."]}}